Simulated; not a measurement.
{"formula": "Na2BiAuCl6", "space_group": "P1", "property": "orbital make-up of the electronic states", "method": {"name": "r²SCAN+rVV10, with Löwdin's projections of the states", "program": "our DFT code", "known_error": "In our tests on 61 crystals, our DFT code and VASP agreed within 0.05 eV on a centre and 1 point on a share nine times in ten, but another choice of orbitals often changes a share by 10 to 60% of itself, and typically moves a centre by 0.1 eV, or by 0.3 for an early metal's d and 0.7 for a metal's p."}, "notes": ["Our DFT code projects the states on free atoms' orbitals, made orthogonal by Löwdin's method, and our own script averages over energy, so counts and shares are approximate.", "A shell's centre is the mean energy of the middle 80% of its filled states, over all its element's atoms, and its marks are the means around their 10% and 90% points. Its count includes its share of the bonds, so a formally empty shell has one too.", "Energies are from the valence-band top, and states are counted down to −12 eV, or −17 for Bi 6s, Bi 6p and Cl 3p. A shell may have gaps between its marks, so its centre is a mean and needn't be a level. Weight in a distant band can pull a mark far out, and the centre too.", "The shares of the highest filled and the lowest empty state are means over any states that are degenerate with them. Those within 0.3 eV can differ, since a flatter band nearby can outweigh that state.", "The rest of the states lies in shells that aren't named, such as most elements' outer s, or in no orbital, as between the atoms. Most metals' empty p shells aren't projected on, so their neighbours' counts and shares take in part of that weight.", "These states are calculated without spin–orbit coupling, which would split Au 5d and Bi 6p.", "The remaining notes are on the crystal's structure and ground state.", "Without spin–orbit coupling, the gap in r²SCAN+rVV10 of a compound of Pb, Bi or Po can be far wider than the real one, as it is in PbTe and Bi₂Te₃.", "With spin–orbit coupling a gap in r²SCAN+rVV10 is usually too narrow, so it needn't be nearer the real one than the gap without."], "values": {"filled_shells": {"Bi 6s": {"electrons_per_atom": 2.0, "centre_eV": -9.35, "lower_mark_eV": -13.3, "upper_mark_eV": -2.0}, "Bi 6p": {"electrons_per_atom": 1.8, "centre_eV": null, "lower_mark_eV": null, "upper_mark_eV": -2.7}, "Au 5d": {"electrons_per_atom": 9.6, "centre_eV": -1.58, "lower_mark_eV": -4.0, "upper_mark_eV": -0.5}, "Cl 3p": {"electrons_per_atom": 5.5, "centre_eV": -2.35, "lower_mark_eV": -4.1, "upper_mark_eV": -0.9}}, "shares_within_0.3_eV_of_the_valence_band_top_percent": {"Cl 3p": 44, "Au 5d": 39, "Bi 6s": 1, "the rest": 15}, "shares_within_0.3_eV_of_the_conduction_band_bottom_percent": {"Bi 6p": 52, "Cl 3p": 23, "Au 5d": 3, "the rest": 22}, "shares_of_the_highest_filled_state_percent": {"Cl 3p": 46, "Au 5d": 39, "Bi 6s": 1, "the rest": 14}, "shares_of_the_lowest_empty_state_percent": {"Bi 6p": 47, "Cl 3p": 21, "Au 5d": 3, "the rest": 29}}, "structure": {"cell": {"a": 6.929, "b": 6.982, "c": 7.379, "alpha": 90.9, "beta": 115.04, "gamma": 120.85}, "sites": [["Na", "1a", 0, 0, 0], ["Na", "1a", 0.0547, 0.5031, 0.5533], ["Bi", "1a", 0.6501, 0.3057, 0.9512], ["Au", "1a", 0.6451, 0.8833, 0.2548], ["Cl", "1a", 0.1252, 0.4074, 0.2228], ["Cl", "1a", 0.1763, 0.224, 0.7461], ["Cl", "1a", 0.4974, 0.111, 0.2595], ["Cl", "1a", 0.5303, 0.9276, 0.7269], ["Cl", "1a", 0.8255, 0.5827, 0.7461], ["Cl", "1a", 0.8651, 0.7234, 0.261]], "relaxed_in": "r²SCAN+rVV10", "starting_structure": "a calculated one from the Alexandria database"}, "ground_state": {"method": "r²SCAN+rVV10", "program": "our DFT code", "energy_above_hull_meV_per_atom": 53, "magnetic_order": "none"}, "notes_on_the_results": {"notes": ["Part of Bi 6p lies far down, among the s bands, which pull its lower mark down to −14.5 eV, and can pull its centre too, which comes out at −4.97 eV, so neither is given as a value."]}, "run_times": {"this_property": ["Our DFT code, r²SCAN+rVV10 single point with density of states (10 atoms, 100 k-points, 900-point k-mesh for the density of states): 2.4 min on 16 vCPUs (Intel Xeon)."]}}